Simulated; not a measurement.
{"formula": "Mo2Pd5Pt5", "space_group": "C2/m", "property": "electric field gradients and quadrupole couplings", "method": {"name": "r²SCAN", "program": "our DFT code", "known_error": "These runs use's own PAW data, which differ from the ground state's."}, "notes": ["The gradients are for atoms at rest. Vzz is the tensor's principal value of largest size. A coupling is the size of eQVzz/h, for the isotope's tabulated quadrupole moment Q (Stone, IAEA, INDC(NDS)-0833, 2021). A site's number counts its element's sites in the structure's order.", "Spin–orbit coupling is left out, which can move the gradients at and beside Pt. In our tests it moved some heavy elements' by next to nothing, and Bi's in Bi₂Se₃ by over half."], "caution": "Some of these results are doubtful; see the notes after them.", "values": {"sites": {"Mo": {"Vzz_1e21_V_per_m2": 2.75, "asymmetry": 0.45, "isotope": "95Mo", "quadrupole_coupling_size_MHz": 1.46, "highest_NQR_line_MHz": 0.423}, "Pd1": {"Vzz_1e21_V_per_m2": 6.05, "asymmetry": 0.03, "isotope": "105Pd", "quadrupole_coupling_size_MHz": 96.6, "highest_NQR_line_MHz": 29.0}, "Pd2": {"Vzz_1e21_V_per_m2": -4.54, "asymmetry": 0.78, "isotope": "105Pd", "quadrupole_coupling_size_MHz": 72.4, "highest_NQR_line_MHz": 19.9}, "Pd3": {"Vzz_1e21_V_per_m2": -4.28, "asymmetry": 0.41, "isotope": "105Pd", "quadrupole_coupling_size_MHz": 68.2, "highest_NQR_line_MHz": 19.9}, "Pt1": {"Vzz_1e21_V_per_m2": -13.9, "asymmetry": 0.01, "Vzz_axis": "along a"}, "Pt2": {"Vzz_1e21_V_per_m2": -5.34, "asymmetry": 0.11, "Vzz_axis": "at 52° to its shortest bond (to Pt)"}, "Pt3": {"Vzz_1e21_V_per_m2": -10.6, "asymmetry": 0.57, "Vzz_axis": "at 46° to its shortest bond (to Pt)"}}}, "structure": {"cell": {"a": 11.773, "b": 3.9, "c": 8.767, "beta": 116.18}, "sites": [["Mo", "4i", 0.0855, 0, 0.755], ["Pd", "2a", 0, 0, 0], ["Pd", "4i", 0.1633, 0, 0.5017], ["Pd", "4i", 0.2549, 0, 0.2537], ["Pt", "2d", 0, 0.5, 0.5], ["Pt", "4i", 0.3318, 0, 0.0003], ["Pt", "4i", 0.4263, 0, 0.7506]], "relaxed_in": "r²SCAN", "starting_structure": "a calculated one from the Alexandria database"}, "ground_state": {"method": "r²SCAN", "program": "our DFT code", "energy_above_hull_meV_per_atom": 26, "magnetic_order": "none"}, "notes_on_the_results": {"notes": ["By Löwdin's projections in our DFT code, Pt1's d orbitals hold 8.93 electrons, and dxy + dx²−y² − (dxz + dyz)/2 − dz² is −0.10, with z along the axis of Vzz; Pt2's d orbitals hold 8.89 electrons, and dxy + dx²−y² − (dxz + dyz)/2 − dz² is −0.06, with z along the axis of Vzz; Pt3's d orbitals hold 8.94 electrons, and dxy + dx²−y² − (dxz + dyz)/2 − dz² is −0.08, with z along the axis of Vzz. These counts move charge from anions to cations, so they compare only between sites with like neighbours, and to about 0.03 electron. A positive imbalance makes Vzz more positive, but uneven p orbitals, which aren't counted, often outweigh it.", "The gradient at Pd1, Pd2, Pd3, Pt1, Pt2 and Pt3 is what is left of large parts that cancel. In our repeats of gradients over 0.3 × 10²¹ V/m² that passed our other checks, our DFT code's and VASP's sizes differed by over a quarter at 3 of 36 sites of Pd.", "At Mo, Pd1, Pd2 and Pd3, a coarser mesh of k-points may change the gradient by up to a quarter, or by 0.04 × 10²¹ V/m² where it is small.", "We haven't compared a gradient at Pt1, Pt2 and Pt3 with measurement, so the known error doesn't cover it."]}, "run_times": {"this_property": ["Our DFT code, r²SCAN single point with electric field gradients (12 atoms, 1,152 k-points): 59 s on 16 vCPUs (Intel Xeon).", "Our DFT code, r²SCAN single point with electric field gradients on a coarser k-mesh as a check (12 atoms, 525 k-points): 81 s on 4 vCPUs (Intel Xeon).", "Our DFT code, r²SCAN single point (12 atoms, 525 k-points): 17 s on 16 vCPUs (AMD EPYC).", "Together these used 26 vCPU-minutes."]}}